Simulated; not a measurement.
{"formula": "Rb6O", "space_group": "P6_3/m", "property": "magnetic moments under pressure", "method": {"name": "r²SCAN, from cells of slightly less and more volume with the shape and atoms relaxed, at 0 K", "program": "dft", "known_error": "In our tests of r²SCAN on three strongly magnetic metals, the net moment's fall with pressure was within 12% of the measured one in two of them, but three times too small in YFe₂, and in 29 crystals whose d ln m/d ln V was 1 or more, another meta-GGA found no magnetic order in half, and typically differed by a factor of two in the rest."}, "notes": ["The remaining notes are on the crystal's structure and ground state.", "r²SCAN can give a metal moments that are too large, or that the real one lacks, and can choose the wrong order."], "caution": "Some of these results are doubtful; see the notes after them.", "structure": {"cell": {"a": 8.507, "c": 30.843}, "sites": [["Rb", "2b", 0, 0, 0], ["Rb", "4f", "1/3", "2/3", 0.0171], ["Rb", "6h", 0.4318, 0.0864, 0.25], ["Rb", "12i", 0.0743, 0.3907, 0.6404], ["O", "4f", "1/3", "2/3", 0.6876]], "relaxed_in": "r²SCAN", "starting_structure": "a calculated one from the Materials Project"}, "values": {"log_moment_slope_with_log_volume": -0.18, "hydrostatic_bulk_modulus_GPa": 3.2}, "ground_state": {"method": "r²SCAN", "program": "dft", "energy_above_hull_meV_per_atom": 0, "magnetic_order": "ferromagnetic", "kind_of_order_is_decided_in_this_method": false}, "notes_on_the_results": {"notes": ["With 2% less and more volume (steps of 0.02 in ln V), and the shape and atoms relaxed, in the same magnetic order, the pressure changes by +0.07 and −0.06 GPa, which is a bulk modulus of 3.2 GPa. Each 1% of volume changes a by 0.37% and c by 0.27%.", "The integral of the spin density's size, which is 0.13 μB per atom, changes by +0.35% when squeezed and by −0.36% when stretched, so d ln m/d ln V is −0.18. The net moment changes by +0.001 and −0.001 μB per formula unit.", "Its elastic constants didn't settle whether the structure is mechanically stable, and these results are for it with its symmetry kept.", "The remaining notes are on the crystal's structure and ground state.", "The magnetic order is undecided, since a rougher run with opposed spins, which are slight within the atomic spheres, ended near or below parallel spins and wasn't followed up."]}, "run_times": {"this_property": ["r²SCAN relaxation in a fixed cell, 11 runs (28 atoms, 72 k-points, spin-polarised): from 4.0 min (1 step) to 11 min (4 steps) on 16 vCPUs (AMD EPYC), summing to 78 min."]}}